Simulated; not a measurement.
{"formula": "La8CoRhAu2", "space_group": "P2/m", "property": "electric field gradients and quadrupole couplings", "method": {"name": "r²SCAN", "program": "dft", "known_error": "These runs use's own PAW data, which differ from the ground state's."}, "notes": ["The gradients are for atoms at rest. Vzz is the tensor's principal value of largest size. A coupling is the size of eQVzz/h, for the isotope's tabulated quadrupole moment Q (Stone, IAEA, INDC(NDS)-0833, 2021). A site's number counts its element's sites in the structure's order.", "Spin–orbit coupling is left out, which can move the gradients at and beside Au. In our tests it moved some heavy elements' by next to nothing, and Bi's in Bi₂Se₃ by over half.", "The remaining notes are on the crystal's structure and ground state.", "r²SCAN puts the magnetic metals Cr, Fe and Co too low in energy beside many of their compounds, so one that has been made can seem unstable, most of all where that element is among its competing phases."], "caution": "Some of these results are doubtful; see the notes after them.", "structure": {"cell": {"a": 5.576, "b": 9.692, "c": 7.796, "beta": 115.92}, "sites": [["La", "2m", 0.2005, 0, 0.7733], ["La", "2n", 0.2241, 0.5, 0.7609], ["La", "4o", 0.2932, 0.2458, 0.2272], ["Co", "1a", 0, 0, 0], ["Rh", "1b", 0, 0.5, 0], ["Au", "2k", 0, 0.2494, 0.5]], "relaxed_in": "r²SCAN", "starting_structure": "a calculated one from the Alexandria database"}, "values": {"sites": {"La1": {"Vzz_1e21_V_per_m2": 10.1, "asymmetry": 0.58, "isotope": "139La", "quadrupole_coupling_size_MHz": 50.2, "highest_NQR_line_MHz": 10.4}, "La2": {"Vzz_1e21_V_per_m2": 6.6, "asymmetry": 0.78, "isotope": "139La", "quadrupole_coupling_size_MHz": 32.9, "highest_NQR_line_MHz": 6.58}, "La3": {"Vzz_1e21_V_per_m2": 4.1, "asymmetry": 0.82, "isotope": "139La", "quadrupole_coupling_size_MHz": 20.4, "highest_NQR_line_MHz": 4.06}, "Co": {"Vzz_1e21_V_per_m2": 14.4, "asymmetry": 0.04, "isotope": "59Co", "quadrupole_coupling_size_MHz": 146, "highest_NQR_line_MHz": 31.3}, "Rh": {"Vzz_1e21_V_per_m2": 20.7, "asymmetry": 0.54}, "Au": {"Vzz_1e21_V_per_m2": -23.3, "asymmetry": 0.09, "Vzz_axis": "at 77° to its shortest bond (to La)", "isotope": "197Au", "quadrupole_coupling_size_MHz": 308, "highest_NQR_line_MHz": 154}}}, "ground_state": {"method": "r²SCAN", "program": "dft", "energy_above_hull_meV_per_atom": 89, "magnetic_order": "none"}, "notes_on_the_results": {"notes": ["By Löwdin's projections in the DFT code, Au's d orbitals hold 9.53 electrons, and dxy + dx²−y² − (dxz + dyz)/2 − dz² is −0.03, with z along the axis of Vzz. These counts move charge from anions to cations, so they compare only between sites with like neighbours, and to about 0.03 electron. A positive imbalance makes Vzz more positive, but uneven p orbitals, which aren't counted, often outweigh it.", "The gradient at Au is less sure than the known error says. Those of linear gold(I) were 11 to 38% too small, and those of square-planar gold(III) up to 1.9 mm/s off, most of all where the measured one is near zero.", "At La1, La2, La3, Co and Rh, a coarser mesh of k-points may change the gradient by up to a quarter, or by 0.04 × 10²¹ V/m² where it is small.", "Where the asymmetry is near 1, Vzz's sign and axis say little.", "The remaining notes are on the crystal's structure and ground state.", "The crystal's relaxation moved far from the starting structure."]}, "run_times": {"this_property": ["r²SCAN single point with electric field gradients (12 atoms, 504 k-points): 6.7 min on 4 vCPUs (Intel Xeon).", "r²SCAN single point with electric field gradients on a coarser k-mesh as a check (12 atoms, 240 k-points): 1.8 min on 4 vCPUs (Intel Xeon).", "r²SCAN single point (12 atoms, 240 k-points): 73 s on 16 vCPUs (Intel Xeon).", "Together these used 54 vCPU-minutes."]}}